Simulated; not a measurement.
{"formula": "SrGa2NpBr8", "space_group": "P2/m", "property": "effective masses", "method": {"name": "r²SCAN+rVV10 without spin–orbit coupling or phonons, as the bare bands' conductivity masses, averaged over each edge's carriers at 300 K", "program": "The DFT code and BoltzTraP2 26.3.1", "known_error": "We have no test on magnets or on bands as narrow as its electrons', whose masses depend strongly on the functional, and whose real carriers often hop as small polarons."}, "notes": ["A carrier's mass is the harmonic mean over directions.", "The distance to the next band is the least at one k-point, among the states within 0.1 eV of the edge.", "The moments are held in their order, which a real crystal may have lost at 300 K. Another order, even of nearly the same energy, can halve or double a heavy mass.", "Values are capped at 50 mₑ. A heavier mass is only rough, and the interpolation's noise can make it far too light.", "In reality an actinide's 5f bands are much changed by spin–orbit coupling and by correlation, which are left out, so the figures for any edge that is made of them are only a rough guide.", "The remaining notes are on the crystal's structure and ground state.", "A partly filled 5f shell has several states in r²SCAN, and a calculation can end in one that is up to 0.1 eV per atom above the lowest, with another gap and another ranking of the magnetic orders.", "The ground state's moments on neptunium are the spins alone, without the orbital moments that spin–orbit coupling brings. The real moments on neptunium, and their order, may be quite different, or they may vanish.", "r²SCAN puts the filled 5f levels of neptunium too high and the empty ones too low, so the real gap may be much wider than r²SCAN's, as it was by 1.5 to 2 eV in our tests of three dioxides. Spin–orbit coupling, which is left out, splits the 5f bands of neptunium, and may change the band gap markedly.", "r²SCAN+rVV10 can choose the wrong magnetic order, or give one to a crystal that really has none."], "caution": "Some of these results are doubtful; see the notes after them.", "values": {"electron_mass_mₑ": 22, "electron_masses_by_direction_mₑ": {"along [101]": 9.0, "at 3° from [10−1]": 43, "along b": "over 50"}, "electron_density_of_states_mass_mₑ": 15, "effective_density_of_conduction_states_at_300_K_per_cm3": 1.4e+21, "distance_to_the_next_conduction_band_of_its_spin_eV": 0.0, "hole_mass_mₑ": 2.7, "hole_masses_by_direction_mₑ": {"at 3° from c": 1.3, "at 3° from the normal to the bc plane": 4.6, "along b": 7.4}, "hole_density_of_states_mass_mₑ": 3.2, "effective_density_of_valence_states_at_300_K_per_cm3": 1.4e+20, "distance_to_the_next_valence_band_of_its_spin_eV": 0.09}, "structure": {"cell": {"a": 6.795, "b": 8.779, "c": 7.067, "beta": 91.7}, "sites": [["Sr", "1a", 0, 0, 0], ["Ga", "2l", 0.5, 0.2395, 0.5], ["Np", "1b", 0, 0.5, 0], ["Br", "2m", 0.2555, 0, 0.3553], ["Br", "2n", 0.2141, 0.5, 0.3297], ["Br", "4o", 0.2443, 0.2698, 0.8617]], "relaxed_in": "r²SCAN+rVV10", "starting_structure": "a calculated one from the Alexandria database"}, "ground_state": {"method": "r²SCAN+rVV10", "program": "dft", "energy_above_hull_meV_per_atom": 165, "magnetic_order": "antiferromagnetic"}, "notes_on_the_results": {"notes": ["Electrons: 8.97 mₑ along [101], 43.3 at 3° from [10−1] and 380 along b, with a harmonic mean of 21.9. Their density-of-states mass, with all bands and valleys, is 14.7 mₑ. At the edge's own wavevector, the next band of its spin lies 0.08 eV higher. Among the states within 0.1 eV of the edge, that vertical distance falls to zero.", "The gap of these bands, 0.76 eV, is well under HSE06's, 1.43, so their edges may be other states than the real ones, or have other shapes.", "The magnetic cell is twice as large as the crystal's primitive cell. That folds the bands, so the next band can be the same one, brought from another wavevector."]}, "run_times": {"this_property": ["r²SCAN+rVV10 single point with band energies, 7 runs (24 atoms, 60 k-points, spin-polarised): from 2.3 min (bands at 1 k-point) to 4.3 min (bands at 178 k-points) on 16 vCPUs, summing to 24 min.", "BoltzTraP2, band interpolation and Boltzmann transport (24 atoms, 16 bands, 199 irreducible k-points): 4 s on 4 vCPUs (AMD EPYC).", "Together these used 6.3 vCPU-hours."]}}